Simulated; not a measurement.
{"formula": "AmHf(BO3)2", "space_group": "R-3c", "property": "relaxed structure and formation energy", "method": {"name": "r²SCAN", "program": "dft", "known_error": "On compounds of Pa to Cm in our tests, with or without rVV10, it missed over 50 measured formation enthalpies by 0.07 to 0.08 eV per atom and 147 volumes by 2.2% on average."}, "notes": ["DFT took every step of the relaxation. No distortion of lower symmetry was looked for, except any that an order of spins or orbitals brings, so the crystal may be unstable against one.", "The values with spin–orbit coupling rest on a further run, with no atom moved and the spins started along c. All the others leave it out. With Pa to Cm we haven't tested the coupling's effect on the formation energy against measurement, and it can differ much between functionals and between programs.", "The hull is built from a list of measured and predicted phases of these elements, in the same method. Most of those were relaxed by a learned potential and then loosely by DFT, which in a few left the potential's cell as it was.", "In our tests the cohesive energies of 22 transition metals missed by 0.4 eV per atom on average, and a compound carries its elements' errors in proportion.", "In our tests the cohesive energies of Th to Cm missed by up to 1 eV per atom.", "The density takes Am's mass number as 243.", "Our list of phases has no other structure of this formula, so none was compared.", "Nearly all the compounds of Am from which the hull is built are copies of like elements' compounds, so a missing competing phase is likelier than usual.", "A partly filled 5f shell has several states in r²SCAN, and a calculation can end in one that is up to 0.1 eV per atom above the lowest, with another gap and another ranking of the magnetic orders. In our tests against measurement, r²SCAN bound trivalent americium too weakly, by about 0.8 eV for each Am atom, and tetravalent by 0.4. So it can make americium divalent where it really isn't.", "The moments on americium are the spins alone, without the orbital moment. In trivalent americium, the usual kind, the orbital moment cancels the spin, so americium may really have no moment.", "Americium has no stable isotope, so this crystal is radioactive.", "With spin–orbit coupling a gap in r²SCAN is usually too narrow, so it needn't be nearer the real one than the gap without.", "r²SCAN can choose the wrong magnetic order, or give one to a crystal that really has none."], "caution": "Some of these results are doubtful; see the notes after them.", "structure": {"cell": {"a": 5.036, "c": 33.281}, "sites": [["Am", "6a", 0, 0, 0.25], ["Hf", "6b", 0, 0, 0], ["B", "12c", 0, 0, 0.1303], ["O", "36f", 0.0366, 0.4265, 0.2964]], "relaxed_in": "r²SCAN", "before_relaxation": {"source": "a guess, made by putting other elements into another crystal's structure, with its cell estimated from like compounds, by learned potentials and a fit to DFT's volumes", "space_group": "R-3c", "cell": {"a": 4.992, "c": 33.309}, "sites": [["Am", "6a", 0, 0, 0.25], ["Hf", "6b", 0, 0, 0], ["B", "12c", 0, 0, 0.1301], ["O", "36f", 0.0346, 0.4231, 0.2963]]}}, "values": {"formation_energy_eV_per_atom": -3.084, "energy_above_hull_meV_per_atom": 18, "cohesive_energy_eV_per_atom": 6.89, "band_gap_eV": 1.12, "gap_is_direct": false, "least_direct_gap_eV": 1.13, "density_g_per_cm3": 7.35, "volume_Å3_per_atom": 12.18, "magnetic_order": "ferromagnetic", "kind_of_order_is_decided_in_this_method": false, "net_moment_μB_per_formula_unit": 7.0, "formation_energy_with_spin_orbit_eV_per_atom": -3.06, "band_gap_with_spin_orbit_eV": 0.61, "dimensions_of_bonding": 3, "is_polar": false, "nearest_neighbours_Å": {"B–O": 1.37, "Hf–O": 2.08, "Am–O": 2.58}, "neighbours": {"Am": "6 O at 2.58 Å [AmO₆ trigonal prism]", "Hf": "6 O at 2.08 Å [HfO₆ octahedron]", "B": "3 O at 1.37 Å", "O": "1 B at 1.37 Å, 1 Hf at 2.08 Å (B–O–Hf 130°) and 1 Am at 2.58 Å"}, "lowest_mixture_of_other_formulas": [{"formula": "AmB3O6", "space_group": "Pnma", "share_of_atoms": 0.381, "formation_energy_eV_per_atom": -2.826, "structure_is_by_analogy": true}, {"formula": "HfO2", "space_group": "P2_1/c", "share_of_atoms": 0.3, "formation_energy_eV_per_atom": -3.802, "structure_is_from": "the Materials Project"}, {"formula": "AmBO3", "space_group": "Cmcm", "share_of_atoms": 0.286, "formation_energy_eV_per_atom": -3.038, "structure_is_by_analogy": true}, {"formula": "AmB6", "space_group": "Pm-3m", "share_of_atoms": 0.033, "formation_energy_eV_per_atom": -0.5, "structure_is_by_analogy": true}], "energy_above_that_mixture_meV_per_atom": 18}, "notes_on_the_results": {"notes": ["The lowest orders that were compared lie within 1 meV per magnetic atom of each other, so in this method the crystal would order only below about 10 K, if at all, unless other pairs of spins couple more strongly.", "Through its 6 O, Am shares corners with 6 Hf and 6 B. Through its 6 O, Hf shares corners with 6 Am and 6 B. Through its 3 O, B shares corners with 3 Am and 3 Hf.", "The formation energy is relative to distorted double hcp Am (antiferromagnetic in r²SCAN, unlike the real metal), hcp Hf, α-rhombohedral B and O₂ molecules.", "The relaxed crystal is itself among the listed phases, one built by analogy with a form of BaHfB₂O₆.", "The magnetic order is undecided, since the lowest states are too close to rank with confidence.", "The gap depends on the order: in r²SCAN and on the same k-points, another state, with opposed spins and no net moment, has a gap that is 0.09 eV wider.", "The band gap is indirect, from a point near k = (0.33, 0, 0.83) to Γ. Both edges of the gap belong to the majority spin. The least direct gap within one spin lies at Γ. r²SCAN puts the filled 5f levels of americium too high and the empty ones too low, so the real gap may be much wider than r²SCAN's, as it was by 1.5 to 2 eV in our tests of three dioxides. Here k is in the reciprocal axes of the conventional cell."]}, "run_times": {"relaxation_and_ground_state": ["r²SCAN single point, 3 runs (20 atoms, spin-polarised): from 21 s to 35 s (both of those: 32 k-points, light settings) on 4 vCPUs (Intel Xeon), summing to 88 s.", "r²SCAN single point, 7 runs (spin-polarised): from 9 s (40 atoms, 16 k-points, light settings) to 41 s (20 atoms, 200 k-points) on 16 vCPUs (Intel Xeon), summing to 2.5 min.", "r²SCAN relaxation (20 atoms, 49 k-points, spin-polarised, 7 steps): 46 s on 16 vCPUs (Intel Xeon).", "r²SCAN single point with band energies, 2 runs (20 atoms, 200 k-points, spin-polarised): 14 s (bands at 36 k-points) and 17 s (bands at 14 k-points) on 16 vCPUs.", "r²SCAN single point with band energies (20 atoms, 32 k-points, bands at 10 k-points, spin-polarised): 46 s on 4 vCPUs (Intel Xeon).", "r²SCAN+SOC single point with band energies, 2 runs (20 atoms, 32 k-points): 52 s (bands at 10 k-points) and 3.2 min (with a search for the band edges over many further k-points) on 16 vCPUs (AMD EPYC).", "Together these used 2.3 vCPU-hours."]}}